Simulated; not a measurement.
{"formula": "MgMn3Br8", "space_group": "R-3m", "property": "magnetic ordering temperature, exchange couplings and magnons", "method": {"name": "r²SCAN+U+rVV10 (U = 1.7 eV on Mn) fit to collinear orders' energies, with a classical Monte Carlo", "program": "The DFT code and UppASD 6.0.2", "known_error": "On oxides and fluorides with a U it was mostly too low, and came within a quarter of the measured ordering temperature for 7 of 9 in our first test but only 1 of 11 in a second, where it gave 0.1 to 2 times the measured one, and it was far too high for a ferromagnetic iodide."}, "notes": ["These values belong to the calculated collinear order, which may well not be the real one, and another order would have others.", "The couplings are from the energies of collinear orders, with the relaxed crystal held. 14 runs were made, in cells of up to 24 atoms. The k-meshes have 18 to 27 points.", "The model leaves out anisotropy, which can hold a collinear order against a small gain.", "The Curie–Weiss temperature is much rougher than an ordering temperature, and can have the wrong sign where couplings compete.", "A coupling's neighbours are the number of such pairs that an atom of its first site has, on average.", "With the same couplings, quantum spins S would have mean-field and Curie–Weiss temperatures (S + 1)/S times as large as these classical ones.", "With a U the couplings and magnons may still be too strong. Classical spins order too low, which can hide that in the temperature.", "The remaining notes are on the crystal's structure and ground state.", "In our tests on five chlorides and bromides, the gap in r²SCAN with a U was up to 1.5 eV too narrow.", "r²SCAN+U+rVV10 can choose the wrong magnetic order, or give one to a crystal that really has none."], "caution": "Some of these results are doubtful; see the notes after them.", "values": {"neel_temperature_K": null, "mean_field_temperature_K": null, "curie_weiss_temperature_K": -0.49, "model_keeps_the_order": false, "magnon_bandwidth_meV": null, "mean_spins_with_what_they_induce_μB": {"Mn": 5.0}, "chief_couplings": [{"pair": "Mn–Mn", "distance_Å": 3.85, "neighbours": 4, "spins": "parallel", "J_meV": 0.58}, {"pair": "Mn–Mn", "distance_Å": 6.65, "neighbours": 4, "spins": "opposed", "J_meV": -0.05}, {"pair": "Mn–Mn", "distance_Å": 7.69, "neighbours": 4, "spins": "opposed", "J_meV": -0.12}, {"pair": "Mn–Mn", "distance_Å": 7.69, "neighbours": 2, "spins": "opposed", "J_meV": -0.11}, {"pair": "Mn–Mn", "distance_Å": 7.71, "neighbours": 4, "spins": "parallel", "J_meV": -0.27}, {"pair": "Mn–Mn", "distance_Å": 7.71, "neighbours": 2, "spins": "parallel", "J_meV": -0.24}]}, "structure": {"cell": {"a": 7.707, "c": 18.805}, "sites": [["Mg", "3a", 0, 0, 0], ["Mn", "9e", 0.5, 0, 0], ["Br", "6c", 0, 0, 0.2526], ["Br", "18h", 0.1655, 0.8345, 0.0803]], "relaxed_in": "r²SCAN+U+rVV10 (U = 1.7 eV on Mn)", "starting_structure": "a calculated one from the Alexandria database"}, "ground_state": {"method": "r²SCAN+U+rVV10", "program": "dft", "energy_above_hull_meV_per_atom": 0, "magnetic_order": "antiferromagnetic"}, "notes_on_the_results": {"notes": ["They are fitted to E = −Σ J e·e over pairs of unit vectors, so a positive J favours parallel spins. There are 7 couplings, out to 7.7 Å, which take in those of longer bonds. Of the couplings, 1 is too small to tell from none, and taken as none. The fit misses the energies by 0.08 meV per spin, where those energies span 2.3 meV per spin. So large a misfit could hide weak couplings that matter, so the results are rough.", "All of one atom's couplings add up to: Mn +1.68 meV. In such a sum each counts as positive where it favours this order. In the model, parallel spins lie 0.90 meV per spin above this order, with the structure held.", "Cooled in UppASD, the model ends in a spiral or canted state, 0.23 meV per spin below this order. That gain is 21.9% of the cooled state's energy. In that state the Mn–Mn pairs at 3.85 Å that are parallel in this order have a mean cosine of +0.64, and the Mn–Mn pairs at 7.71 Å that are parallel in this order have a mean cosine of −0.06.", "In a classical Monte Carlo (UppASD) the cooled state orders at 3.2 K, against 8.3 K in mean field. Since that state isn't the collinear order that was calculated, neither of its temperatures is given as a value."]}, "run_times": {"this_property": ["r²SCAN+U+rVV10 single point, 12 runs (24 atoms, spin-polarised): from 8 s (25 k-points) to 32 s (18 k-points) on 16 vCPUs (Intel Xeon), summing to 3.3 min.", "r²SCAN+U+rVV10 single point, 2 runs (12 atoms, 3×3×3 k-mesh, spin-polarised): 14 to 17 s each on 4 vCPUs (Intel Xeon).", "UppASD, classical Heisenberg Monte Carlo temperature scan with the model's ground state (6 spins and 60 couplings per cell, supercells of some thousands of spins): 66 s on 16 vCPUs (AMD EPYC).", "Together these used 73 vCPU-minutes."]}}